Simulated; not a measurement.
{"formula": "Ba2ScTaSe6", "space_group": "R-3m", "property": "Bader charges", "method": {"name": "r²SCAN+rVV10, with Bader's analysis of the density", "program": "our DFT code", "known_error": "In our tests on over 100 crystals, our DFT code's and VASP's mean charges of an element differed by 0.01 e in the median, and by about 0.3 e at most, in perchlorates, where our DFT code's match a calculation with all the electrons."}, "notes": ["Sites are numbered by element in the order of the structure's list, and are given only where an element's atoms differ by 0.05 e or more.", "A Bader charge is not an oxidation state: in a salt it's usually smaller, and in an alloy it also counts how the atoms share the space.", "Our own script averages the atoms' charges, and gives any maximum of the density on a bond between two like atoms of a non-metal or metalloid to those atoms.", "Electrons between the atoms, as in an electride, count as an atom's unless the density has a maximum there.", "The values leave out spin–orbit coupling."], "caution": "The crystal's structure or ground state is in some doubt; see the notes after the results.", "values": {"mean_charges_e": {"Ba": 1.54, "Sc": 1.75, "Ta": 1.98, "Se": -1.14}, "charges_of_unlike_sites_e": {"Ta1": 2.04, "Ta2": 1.93}, "mean_basin_volumes_Å3": {"Ba": 28.6, "Sc": 10.1, "Ta": 12.8, "Se": 32.3}}, "structure": {"cell": {"a": 7.196, "c": 36.665}, "sites": [["Ba", "6c", 0, 0, 0.126], ["Ba", "6c", 0, 0, 0.2947], ["Sc", "6c", 0, 0, 0.4147], ["Ta", "3a", 0, 0, 0], ["Ta", "3b", 0, 0, 0.5], ["Se", "18h", 0.1641, 0.8359, 0.0403], ["Se", "18h", 0.164, 0.836, 0.2074]], "relaxed_in": "r²SCAN+rVV10", "starting_structure": "a calculated one from the Alexandria database"}, "ground_state": {"method": "r²SCAN+rVV10", "program": "our DFT code", "energy_above_hull_meV_per_atom": 64, "magnetic_order": "none"}, "notes_on_the_results": {"notes": ["The remaining notes are on the crystal's structure and ground state.", "The ground state's bands, in r²SCAN+rVV10, touch or overlap only slightly, and that functional can close a real gap."]}, "run_times": {"this_property": ["Our DFT code, r²SCAN+rVV10 single point with Bader charges (20 atoms, 196 k-points): 35 s on 16 vCPUs (AMD EPYC)."]}}